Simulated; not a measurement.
{"series": "Impurities in place of the oxide's cation at interface 1, in a stack of monoclinic HfO₂(010) between Mo(110) electrodes with 5.6 more O per nm², by the element", "what_changes": "the element", "about": "These values are gathered from the members' own records, and the series may have further members that aren't given here. A pair of members is compared in the methods that have both. The methods disagree on it if two put it in opposite orders, each by more than any stated margin, and it's otherwise too close to tell if one is within that margin. Signs are counted likewise. A percentage is null where the mean size is within the margin. Agreement between methods doesn't show that they're right.", "quantities": [{"quantity": "the formation energy at the electrode's Fermi level, with atoms from their elements, in eV", "methods_and_checks": ["Plane-wave PAW DFT, with waves that fade out about a cutoff of 510 eV and end at 561, a shifted 2×2×1 k-mesh and 0.2 eV of Gaussian smearing, extrapolated to none. The meta-GGA r²SCAN relaxed all the atoms, and so did the screened hybrid HSE06 for a defect that was put over 3.5 Å into the oxide. The other values, with the meta-GGA LAK's and the GGA PBEsol's, are single points on r²SCAN's structures. Each functional's last run had a search for lower electronic states, and a free spin unless a note says otherwise. A hybrid gives the oxide the widest gap of these, and is the least suited to the metal. Against 10 measured barriers for electrons, in stacks with stoichiometric interfaces, HSE06 was 1.34 eV off on average (42% of their size), mostly too low. That failed our check, as it did no better between like cases than predicting no change. Against 8 measured barriers for electrons, in stacks with oxidised interfaces, HSE06 was 0.80 eV off on average (25% of their size), mostly too low. That failed our check, as it did no better between like cases than predicting no change. A defect's shift of the barrier had the measured sign in 9 of 9 cases in HSE06, as a median over sites, though 7 of those medians were under 0.1 eV. No formation energy or size of a shift was checked. The cell is neutral, so any charge on the defect comes from the electrodes, whose Fermi level sets it. Every value is for this cell's 9.4 × 10¹³ defects per cm², with no correction to a lone defect. Inside the oxide that density favours smaller charges, lowers a positive defect's levels and raises a negative one's. No value has vibrations or temperature. The site lies 3.2 Å from the electrode's outer plane at interface 1, in the monoclinic HfO₂, where Hf91 had seven O."], "members": [{"member": "Al", "note": "In r²SCAN O79 has left its site, 1.9 Å from the electrode's outer plane at interface 1, for a place 1.8 Å away and 1.2 Å from the electrode's outer plane at interface 1. So the values are of the defect together with that rearrangement.", "HSE06": 1.98, "LAK": 1.89, "r²SCAN": 2.03, "PBEsol": 2.03}, {"member": "Ge", "note": "In r²SCAN O79 has left its site, 1.9 Å from the electrode's outer plane at interface 1, for a place 1.8 Å away and 1.2 Å from the electrode's outer plane at interface 1. So the values are of the defect together with that rearrangement. The barrier's shift is this form's, and not the defect's in general. In r²SCAN another form, in which no atom has left its site, is 0.60 eV higher, and at this cell's density shifts it by +0.14 eV instead of +0.37.", "HSE06": 5.7, "LAK": 5.89, "r²SCAN": 5.85, "PBEsol": 5.2}, {"member": "Mg", "HSE06": 2.35, "LAK": 2.12, "r²SCAN": 2.21, "PBEsol": 2.06}, {"member": "Mo", "HSE06": 5.45, "LAK": 5.13, "r²SCAN": 5.53, "PBEsol": 5.54}, {"member": "Nb", "HSE06": 2.89, "LAK": 2.7, "r²SCAN": 2.88, "PBEsol": 2.72}, {"member": "Sc", "note": "The barrier's shift is this form's, and not the defect's in general. In r²SCAN another form is 0.06 eV higher, and at this cell's density shifts it by +0.02 eV instead of +0.20.", "HSE06": -0.21, "LAK": -0.17, "r²SCAN": -0.17, "PBEsol": -0.23}, {"member": "Si", "note": "In r²SCAN O79 has left its site, 1.9 Å from the electrode's outer plane at interface 1, for a place 1.8 Å away and 1.2 Å from the electrode's outer plane at interface 1. So the values are of the defect together with that rearrangement. The barrier's shift is this form's, and not the defect's in general. In r²SCAN another form, in which no atom has left its site, is 0.15 eV higher, and at this cell's density shifts it by +0.17 eV instead of −0.07.", "HSE06": 3.52, "LAK": 3.53, "r²SCAN": 3.67, "PBEsol": 3.51}, {"member": "Sr", "HSE06": 1.84, "LAK": 1.94, "r²SCAN": 1.74, "PBEsol": 1.45}, {"member": "Ti", "HSE06": 1.35, "LAK": 1.15, "r²SCAN": 1.36, "PBEsol": 1.28}, {"member": "Y", "note": "In r²SCAN O79 has left its site, 1.9 Å from the electrode's outer plane at interface 1, for a place 1.7 Å away and 1.3 Å from the electrode's outer plane at interface 1. So the values are of the defect together with that rearrangement. The barrier's shift is this form's, and not the defect's in general. In r²SCAN another form, in which no atom has left its site, is 0.18 eV higher, and at this cell's density shifts it by +0.19 eV instead of +0.05.", "HSE06": -0.18, "LAK": 0.03, "r²SCAN": -0.13, "PBEsol": -0.2}], "agreement": {"margin": 0.05, "all methods": {"on_each_member's_sign": {"agree": 9, "disagree": 0, "too_close_to_tell": 1}, "on_each_pair's_order": {"agree": 41, "disagree": 1, "too_close_to_tell": 3}}, "LAK against HSE06": {"on_each_member's_sign": {"agree": 9, "disagree": 0, "too_close_to_tell": 1}, "on_each_pair's_order": {"agree": 43, "disagree": 0, "too_close_to_tell": 2}, "mean_difference": -0.048, "mean_absolute_difference_as_percent_of_the_mean_size": 6.2, "mean_absolute_difference_in_changes_between_members_as_percent_of_their_mean_size": 9.3}, "r²SCAN against HSE06": {"on_each_member's_sign": {"agree": 10, "disagree": 0}, "on_each_pair's_order": {"agree": 44, "disagree": 0, "too_close_to_tell": 1}, "mean_difference": 0.028, "mean_absolute_difference_as_percent_of_the_mean_size": 3.1, "mean_absolute_difference_in_changes_between_members_as_percent_of_their_mean_size": 4.6}, "PBEsol against HSE06": {"on_each_member's_sign": {"agree": 10, "disagree": 0}, "on_each_pair's_order": {"agree": 42, "disagree": 1, "too_close_to_tell": 2}, "mean_difference": -0.133, "mean_absolute_difference_as_percent_of_the_mean_size": 6.3, "mean_absolute_difference_in_changes_between_members_as_percent_of_their_mean_size": 9.6}}}, {"quantity": "the shift of the electron barrier at the nearer interface, in eV", "methods_and_checks": ["Plane-wave PAW DFT, with waves that fade out about a cutoff of 510 eV and end at 561, a shifted 2×2×1 k-mesh and 0.2 eV of Gaussian smearing, extrapolated to none. The meta-GGA r²SCAN relaxed all the atoms, and so did the screened hybrid HSE06 for a defect that was put over 3.5 Å into the oxide. The other values, with the meta-GGA LAK's and the GGA PBEsol's, are single points on r²SCAN's structures. Each functional's last run had a search for lower electronic states, and a free spin unless a note says otherwise. A hybrid gives the oxide the widest gap of these, and is the least suited to the metal. Against 10 measured barriers for electrons, in stacks with stoichiometric interfaces, HSE06 was 1.34 eV off on average (42% of their size), mostly too low. That failed our check, as it did no better between like cases than predicting no change. Against 8 measured barriers for electrons, in stacks with oxidised interfaces, HSE06 was 0.80 eV off on average (25% of their size), mostly too low. That failed our check, as it did no better between like cases than predicting no change. A defect's shift of the barrier had the measured sign in 9 of 9 cases in HSE06, as a median over sites, though 7 of those medians were under 0.1 eV. No formation energy or size of a shift was checked. The cell is neutral, so any charge on the defect comes from the electrodes, whose Fermi level sets it. Every value is for this cell's 9.4 × 10¹³ defects per cm², with no correction to a lone defect. Inside the oxide that density favours smaller charges, lowers a positive defect's levels and raises a negative one's. No value has vibrations or temperature. The site lies 3.2 Å from the electrode's outer plane at interface 1, in the monoclinic HfO₂, where Hf91 had seven O."], "members": [{"member": "Al", "note": "In r²SCAN O79 has left its site, 1.9 Å from the electrode's outer plane at interface 1, for a place 1.8 Å away and 1.2 Å from the electrode's outer plane at interface 1. So the values are of the defect together with that rearrangement.", "HSE06": 0.05, "LAK": 0.05, "r²SCAN": 0.05, "PBEsol": 0.04}, {"member": "Ge", "note": "In r²SCAN O79 has left its site, 1.9 Å from the electrode's outer plane at interface 1, for a place 1.8 Å away and 1.2 Å from the electrode's outer plane at interface 1. So the values are of the defect together with that rearrangement. The barrier's shift is this form's, and not the defect's in general. In r²SCAN another form, in which no atom has left its site, is 0.60 eV higher, and at this cell's density shifts it by +0.14 eV instead of +0.37.", "HSE06": 0.4, "LAK": 0.37, "r²SCAN": 0.37, "PBEsol": 0.33}, {"member": "Mg", "HSE06": 0.48, "LAK": 0.44, "r²SCAN": 0.43, "PBEsol": 0.38}, {"member": "Mo", "HSE06": 0.04, "LAK": 0.04, "r²SCAN": 0.03, "PBEsol": 0.0}, {"member": "Nb", "HSE06": -0.2, "LAK": -0.15, "r²SCAN": -0.15, "PBEsol": -0.12}, {"member": "Sc", "note": "The barrier's shift is this form's, and not the defect's in general. In r²SCAN another form is 0.06 eV higher, and at this cell's density shifts it by +0.02 eV instead of +0.20.", "HSE06": 0.23, "LAK": 0.21, "r²SCAN": 0.2, "PBEsol": 0.18}, {"member": "Si", "note": "In r²SCAN O79 has left its site, 1.9 Å from the electrode's outer plane at interface 1, for a place 1.8 Å away and 1.2 Å from the electrode's outer plane at interface 1. So the values are of the defect together with that rearrangement. The barrier's shift is this form's, and not the defect's in general. In r²SCAN another form, in which no atom has left its site, is 0.15 eV higher, and at this cell's density shifts it by +0.17 eV instead of −0.07.", "HSE06": -0.08, "LAK": -0.08, "r²SCAN": -0.07, "PBEsol": -0.06}, {"member": "Sr", "HSE06": 0.29, "LAK": 0.27, "r²SCAN": 0.27, "PBEsol": 0.24}, {"member": "Ti", "HSE06": 0.04, "LAK": 0.07, "r²SCAN": 0.07, "PBEsol": 0.07}, {"member": "Y", "note": "In r²SCAN O79 has left its site, 1.9 Å from the electrode's outer plane at interface 1, for a place 1.7 Å away and 1.3 Å from the electrode's outer plane at interface 1. So the values are of the defect together with that rearrangement. The barrier's shift is this form's, and not the defect's in general. In r²SCAN another form, in which no atom has left its site, is 0.18 eV higher, and at this cell's density shifts it by +0.19 eV instead of +0.05.", "HSE06": 0.04, "LAK": 0.04, "r²SCAN": 0.05, "PBEsol": 0.04}], "agreement": {"margin": 0.02, "all methods": {"on_each_member's_sign": {"agree": 9, "disagree": 0, "too_close_to_tell": 1}, "on_each_pair's_order": {"agree": 39, "disagree": 0, "too_close_to_tell": 6}}, "LAK against HSE06": {"on_each_member's_sign": {"agree": 10, "disagree": 0}, "on_each_pair's_order": {"agree": 39, "disagree": 0, "too_close_to_tell": 6}, "mean_difference": -0.003, "mean_absolute_difference_as_percent_of_the_mean_size": 10.3, "mean_absolute_difference_in_changes_between_members_as_percent_of_their_mean_size": 12.3}, "r²SCAN against HSE06": {"on_each_member's_sign": {"agree": 10, "disagree": 0}, "on_each_pair's_order": {"agree": 39, "disagree": 0, "too_close_to_tell": 6}, "mean_difference": -0.004, "mean_absolute_difference_as_percent_of_the_mean_size": 13.0, "mean_absolute_difference_in_changes_between_members_as_percent_of_their_mean_size": 14.3}, "PBEsol against HSE06": {"on_each_member's_sign": {"agree": 9, "disagree": 0, "too_close_to_tell": 1}, "on_each_pair's_order": {"agree": 39, "disagree": 0, "too_close_to_tell": 6}, "mean_difference": -0.019, "mean_absolute_difference_as_percent_of_the_mean_size": 24.3, "mean_absolute_difference_in_changes_between_members_as_percent_of_their_mean_size": 25.2}}}]}